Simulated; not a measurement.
{"formula": "MnPt2Te6", "space_group": "C2/m", "property": "relaxed structure and formation energy", "method": {"name": "r²SCAN+rVV10", "program": "our DFT code", "known_error": "On layered crystals in our tests, it missed measured formation enthalpies by 0.08 eV per atom and volumes by 1.9% on average. Its competing phases and elements may have used any of our builds. Put on one zero, their energies agreed within 0.13 meV per atom in nine of ten, but about one magnetic run in fifty ended in another state."}, "notes": ["A learned potential took the relaxation's first steps, and DFT finished it. No distortion of lower symmetry was looked for, except any that an order of spins or orbitals brings, so the crystal may be unstable against one.", "The values with spin–orbit coupling rest on a further run, with no atom moved and the spins started along c. All the others leave it out. In our tests on six compounds, our DFT code and VASP differed by 0.01 eV per atom on average in the coupling's effect on the formation energy.", "The hull is built from a list of measured and predicted phases of these elements, in the same method. Most of those were relaxed by a learned potential and then loosely by DFT, which in a few left the potential's cell as it was.", "In our tests the cohesive energies of 22 transition metals missed by 0.4 eV per atom on average, and a compound carries its elements' errors in proportion.", "The states at the Fermi level are averaged over about 0.1 eV.", "A label such as Te1 counts that element's sites, in the structure's order.", "The formation energy is relative to antiferromagnetic δ-Mn (lower in r²SCAN+rVV10 than its usual form), fcc Pt and trigonal Te.", "Our list of phases has no other structure of this formula, so none was compared.", "r²SCAN+rVV10 can give a metal moments that are too large, or that the real one lacks, and can choose the wrong order."], "values": {"formation_energy_eV_per_atom": -0.386, "energy_above_hull_meV_per_atom": 35, "cohesive_energy_eV_per_atom": 3.8, "band_gap_eV": 0.0, "states_at_fermi_level_per_eV_per_atom": 0.28, "unenhanced_sommerfeld_coefficient_mJ_per_K2_per_mol_of_atoms": 0.66, "density_g_per_cm3": 8.23, "volume_Å3_per_atom": 27.14, "magnetic_order": "ferromagnetic", "kind_of_order_is_decided_in_this_method": true, "net_moment_μB_per_formula_unit": 3.28, "formation_energy_with_spin_orbit_eV_per_atom": -0.374, "band_gap_with_spin_orbit_eV": 0.0, "states_at_fermi_level_with_spin_orbit_per_eV_per_atom": 0.34, "dimensions_of_bonding": 2, "is_polar": false, "nearest_neighbours_Å": {"Pt–Te": 2.67, "Mn–Te": 2.72}, "neighbours": {"Mn": "6 Te (4 at 2.72 and 2 at 2.74 Å) [MnTe₆ octahedron, angles 86 to 94°]", "Pt": "6 Te at 2.67 to 2.70 Å [PtTe₆ octahedron, angles 85 to 95°]", "Te1": "2 Pt at 2.69 Å and 1 Mn at 2.74 Å", "Te2": "3 Pt (1 at 2.67 and 2 at 2.68 Å)", "Te3": "1 Pt at 2.70 Å and 2 Mn at 2.72 Å"}, "shortest_distances_of_other_pairs_Å": {"Pt–Pt": 3.94, "Mn–Pt": 3.94, "Mn–Mn": 3.96}, "lowest_mixture_of_other_formulas": [{"formula": "PtTe2", "space_group": "P-3m1", "share_of_atoms": 0.667, "formation_energy_eV_per_atom": -0.427, "structure_is_from": "the Materials Project"}, {"formula": "MnTe2", "space_group": "P-3m1", "share_of_atoms": 0.333, "formation_energy_eV_per_atom": -0.41, "structure_is_by_analogy": true}], "energy_above_that_mixture_meV_per_atom": 35}, "structure": {"cell": {"a": 12.263, "b": 3.958, "c": 10.942, "beta": 113.1}, "sites": [["Mn", "2a", 0, 0, 0], ["Pt", "4i", 0.3343, 0, 0.6663], ["Te", "4i", 0.0044, 0, 0.252], ["Te", "4i", 0.3253, 0, 0.4181], ["Te", "4i", 0.3353, 0, 0.9133]], "relaxed_in": "r²SCAN+rVV10", "before_relaxation": {"source": "a calculated one from the Alexandria database", "space_group": "C2/m", "cell": {"a": 12.426, "b": 4.001, "c": 11.197, "beta": 114.49}, "sites": [["Mn", "2a", 0, 0, 0], ["Pt", "4i", 0.3336, 0, 0.6672], ["Te", "4i", 0.0045, 0, 0.2428], ["Te", "4i", 0.3262, 0, 0.423], ["Te", "4i", 0.3382, 0, 0.9126]]}}, "notes_on_the_results": {"notes": ["Through its 6 Te, Mn shares edges with 2 Mn and 4 Pt. Through its 6 Te, Pt shares edges with 2 Mn and 4 Pt.", "The strongest bonds, judged by their lengths, form layers, and the shortest contact between those is Te–Te at 3.84 Å.", "The MnTe₂ in the mixture lies 5 meV per atom below a measured form, which is in space group Pa-3 (COD 1011352).", "Its electrons could fill whole bands, but these overlap the next by at least 1.24 eV."]}, "run_times": {"relaxation_and_ground_state": ["The learned potential PET-OMat, first guess at the structure, which DFT may not use (9 atoms): 10 s on 4 vCPUs (AMD EPYC).", "Our DFT code, r²SCAN+rVV10 single point (9 atoms, 36 k-points, spin-polarised): 15 s on 4 vCPUs (AMD EPYC).", "Our DFT code, r²SCAN+rVV10 single point, 8 runs (spin-polarised, light settings): from 7 s (9 atoms, 180 k-points) to 54 s (36 atoms, 60 k-points) on 16 vCPUs (AMD EPYC), summing to 2.7 min.", "Our DFT code, r²SCAN+rVV10 relaxation, 4 runs (spin-polarised): from 38 s (9 atoms, 180 k-points, 8 steps) to 2.3 min (36 atoms, 108 k-points, 4 steps) on 16 vCPUs (AMD EPYC), summing to 4.8 min.", "Our DFT code, r²SCAN+rVV10 single point with band energies (9 atoms, 432 k-points, bands at 277 k-points, spin-polarised): 54 s on 16 vCPUs (AMD EPYC).", "Our DFT code, r²SCAN+rVV10 single point with density of states (9 atoms, 108 k-points, 864-point k-mesh for the density of states, spin-polarised): 25 s on 16 vCPUs (AMD EPYC).", "Our DFT code, r²SCAN+rVV10+SOC single point with density of states (9 atoms, 108 k-points, 864-point k-mesh for the density of states): 67 s on 16 vCPUs (AMD EPYC).", "Together these used 2.7 vCPU-hours."]}}